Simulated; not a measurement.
{"formula": "KAsSe2", "space_group": "Cc", "property": "the band gap as a Kohn–Sham gap plus an explicit derivative discontinuity", "method": {"name": "the GLLB-SC potential, starting from the crystal as relaxed in r²SCAN+rVV10", "program": "GPAW 26.7.0", "run_in": "GLLB-SC", "in_general": "Kuisma and colleagues' potential (2010) models exact exchange, and jumps when an electron is added. It runs self-consistently on the ground state's structure, in any antiferromagnetic order, without spin–orbit coupling. Against measured gaps (Tran and Blaha's list, 2017), at measured cells, ours err by 0.35 eV without bias for 29 common s–p semiconductors. They average 0.8 eV too high for 19 wide-gap insulators, and 0.9 too low for four copper(I) compounds. GPAW gives the levels and the discontinuity, and our own scripts find the band edges. Any check in JDFTx uses pseudopotentials from an atomic solver of our own, since it can't read GPAW's files.", "caveats": ["It is sometimes given in P1, a subgroup of this structure's Cc."]}, "values": {"band_gap_in_GLLB-SC_in_eV": 2.8, "excess_of_the_least_direct_gap_over_the_band_gap_in_GLLB-SC_in_eV": 0.08}, "structure": {"cell": {"a": 7.72, "b": 10.449, "c": 12.673, "beta": 108.74}, "sites": [["K", "4a", 0, 0.028, 0], ["K", "4a", 0.0606, 0.2808, 0.7653], ["As", "4a", 0.014, 0.4275, 0.4419], ["As", "4a", 0.0683, 0.3412, 0.173], ["Se", "4a", 0.3057, 0.4881, 0.2085], ["Se", "4a", 0.3557, 0.2259, 0.004], ["Se", "4a", 0.3409, 0.0529, 0.7416], ["Se", "4a", 0.3773, 0.1285, 0.4764]], "relaxed_in": "r²SCAN+rVV10", "starting_structure": "a calculated one from the Materials Project"}, "notes_on_the_results": {"notes": ["Band gap in GLLB-SC, by GPAW, on the structure that r²SCAN+rVV10 gave: 2.80 eV, indirect, from a point near k = (0, 0.39, 0) to a point near k = (0.04, 1, −0.16). The least direct gap is 2.88 eV, at a point near k = (0.03, 1, −0.16). Here k is in the reciprocal axes of the conventional cell.", "The Kohn–Sham levels lie 1.92 eV apart, and the derivative discontinuity raises the empty ones by 0.89 eV.", "Band gap in r²SCAN+rVV10 itself, by our DFT code in the ground state: 1.77 eV, indirect, from a point near k = (0, 0.35, 0) to a point near k = (0.05, 1, −0.21)."]}, "run_times": {"this_calculation": ["GPAW, GLLB-SC ground state and band-edge search (16 atoms, 24 k-points): 13 min on 16 vCPUs (AMD EPYC)."]}}